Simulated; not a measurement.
{"formula": "RbMgUCl6", "space_group": "P-31c", "property": "Bader charges", "method": {"name": "r²SCAN+U (U = 1 eV on uranium), with Bader's analysis of the density", "program": "our DFT code", "known_error": "In our tests on over 100 crystals, our DFT code's and VASP's mean charges of an element differed by 0.01 e in the median, and by about 0.3 e at most, in perchlorates, where our DFT code's match a calculation with all the electrons."}, "notes": ["A Bader charge is not an oxidation state: in a salt it's usually smaller, and in an alloy it also counts how the atoms share the space.", "Our own script averages the atoms' charges, and gives any maximum of the density on a bond between two like atoms of a non-metal or metalloid to those atoms.", "The values leave out spin–orbit coupling.", "The remaining notes are on the crystal's structure and ground state.", "The ground state's moments on uranium are the spins alone, without the orbital moments that spin–orbit coupling brings. The real moments on uranium, and their order, may be quite different, or they may vanish.", "In our tests on UO₂, CeO₂ and CeF₃, the gap in r²SCAN+U was about 1 to 3 eV too narrow (against the measured gaps in Chen and Kaltsoyannis, J. Phys. Chem. C 126, 11426, 2022; Lukens et al., Chemical Science, 2023; and Itoh et al., Journal of Luminescence, 2009).", "With spin–orbit coupling a gap in r²SCAN+U is usually too narrow, so it needn't be nearer the real one than the gap without.", "r²SCAN+U can choose the wrong magnetic order, or give one to a crystal that really has none."], "caution": "The crystal's structure or ground state is in some doubt; see the notes after the results.", "structure": {"cell": {"a": 6.939, "c": 14.219}, "sites": [["Rb", "2b", 0, 0, 0], ["Mg", "2c", "1/3", "2/3", 0.25], ["U", "2d", "2/3", "1/3", 0.25], ["Cl", "12i", 0.0275, 0.3843, 0.1458]], "relaxed_in": "r²SCAN+U (U = 1 eV on uranium)", "starting_structure": "a calculated one from the Alexandria database"}, "values": {"mean_charges_e": {"Rb": 0.9, "Mg": 1.75, "U": 2.14, "Cl": -0.8}, "mean_basin_volumes_Å3": {"Rb": 29.6, "Mg": 5.6, "U": 22.1, "Cl": 35.5}}, "ground_state": {"method": "r²SCAN+U", "program": "our DFT code", "energy_above_hull_meV_per_atom": 41, "magnetic_order": "ferromagnetic", "kind_of_order_is_decided_in_this_method": false}, "notes_on_the_results": {"notes": ["The basins leave out 9% of the cell, where the density is under 0.001 electrons per bohr³.", "The remaining notes are on the crystal's structure and ground state.", "The magnetic order is undecided, since the lowest states are too close to rank with confidence."]}, "run_times": {"this_property": ["Our DFT code, r²SCAN+U single point with Bader charges (18 atoms, 75 k-points, spin-polarised): 51 s on 16 vCPUs (Intel Xeon)."]}}